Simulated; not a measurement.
{"formula": "Tl2BrCl", "space_group": "Fm-3m", "property": "band gap", "method": {"name": "HSE06, without phonons or spin–orbit coupling, but for the values that name the coupling", "program": "dft", "known_error": "In our tests on ten halides of Tl or Pb, HSE06 without spin–orbit coupling missed the measured gap by 0.3 eV on average, either way."}, "notes": ["The change that spin–orbit coupling makes to the gap is from HSE06 made self-consistent with it.", "In our tests on five halides of Tl or Pb, HSE06's gap with the coupling was 0.4 to 1.0 eV narrower than the measured one."], "structure": {"cell": {"a": 7.746}, "sites": [["Tl", "8c", 0.25, 0.25, 0.25], ["Br", "4a", 0, 0, 0], ["Cl", "4b", 0.5, 0.5, 0.5]], "relaxed_in": "r²SCAN+rVV10", "starting_structure": "a calculated one from the Alexandria database"}, "values": {"band_gap_eV": 2.52, "gap_type": "direct", "valence_top_at": "X", "conduction_bottom_at": "X", "least_direct_gap_eV": 2.52, "band_gap_with_spin_orbit_eV": 1.93, "gap_type_with_spin_orbit": "indirect", "least_direct_gap_with_spin_orbit_eV": 2.34}, "ground_state": {"method": "r²SCAN+rVV10", "program": "dft", "energy_above_hull_meV_per_atom": 6, "band_gap_eV": 2.21, "band_gap_with_spin_orbit_eV": 1.53, "magnetic_order": "none"}, "run_times": {"this_property": ["HSE06 single point with band energies, 2 runs (4 atoms): 5 s (3×3×3 k-mesh, bands at 1 k-point) and 12 s (5×5×5 k-mesh, bands at 2 k-points) on 16 vCPUs (Intel Xeon).", "HSE06+SOC single point with band energies (4 atoms, 3×3×3 k-mesh, bands at 1 k-point): 24 s on 16 vCPUs (Intel Xeon).", "Together these used 11 vCPU-minutes."]}}